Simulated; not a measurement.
{"formula": "Mn3VS6", "space_group": "R3", "property": "electric field gradients and quadrupole couplings", "method": {"name": "r²SCAN", "program": "dft", "known_error": "In our tests on 74 crystals, none a known magnet or with a U, 83 quadrupole couplings lay typically 10% from the measured ones, but small ones can be far off, and in four salts with nearly degenerate d orbitals Fe's Mössbauer splittings were mostly 1.6 to 3 times too large."}, "notes": ["The gradients are for atoms at rest. Vzz is the tensor's principal value of largest size. A coupling is the size of eQVzz/h, for the isotope's tabulated quadrupole moment Q (Stone, IAEA, INDC(NDS)-0833, 2021). A site's number counts its element's sites in the structure's order.", "The gradients are those of the magnetic state, whose order, uneven filling of the orbitals or slight distortion can give a site a gradient or an asymmetry that the structure's symmetry forbids. Where it makes a site's atoms differ, the largest is given. An NQR line leaves out the hyperfine field of that order, which would split it.", "The remaining notes are on the crystal's structure and ground state.", "Without a U, r²SCAN can turn an insulating sulfide or selenide with moments into a metal, as r²SCAN did GaV₄S₈ in our tests, though most such metals had no gap in HSE06 either.", "r²SCAN can give a metal moments that are too large, or that the real one lacks, and can choose the wrong order."], "caution": "Some of these results are doubtful; see the notes after them.", "structure": {"cell": {"a": 6.116, "c": 16.507}, "sites": [["Mn", "3a", 0, 0, 0], ["Mn", "3a", 0, 0, 0.1922], ["Mn", "3a", 0, 0, 0.5003], ["V", "3a", 0, 0, 0.6945], ["S", "9b", -0.0019, 0.3107, 0.0941], ["S", "9b", 0.0249, 0.6648, 0.2621]], "relaxed_in": "r²SCAN", "starting_structure": "a calculated one from the Alexandria database"}, "values": {"sites": {"Mn1": {"Vzz_1e21_V_per_m2": -0.03}, "Mn2": {"Vzz_1e21_V_per_m2": 0.19, "asymmetry": 0.0, "isotope": "55Mn", "quadrupole_coupling_size_MHz": 1.53, "highest_NQR_line_MHz": 0.46}, "Mn3": {"Vzz_1e21_V_per_m2": -0.17, "asymmetry": 0.0, "isotope": "55Mn", "quadrupole_coupling_size_MHz": 1.35, "highest_NQR_line_MHz": 0.404}, "V": {"Vzz_1e21_V_per_m2": -0.02}, "S1": {"Vzz_1e21_V_per_m2": -5.99, "asymmetry": 0.53, "isotope": "33S", "quadrupole_coupling_size_MHz": 10.0, "highest_NQR_line_MHz": 5.26}, "S2": {"Vzz_1e21_V_per_m2": -6.43, "asymmetry": 0.44, "isotope": "33S", "quadrupole_coupling_size_MHz": 10.8, "highest_NQR_line_MHz": 5.57}}}, "ground_state": {"method": "r²SCAN", "program": "dft", "energy_above_hull_meV_per_atom": 43, "magnetic_order": "ferromagnetic"}, "notes_on_the_results": {"notes": ["At V, a coarser mesh of k-points changes the gradient by 27%.", "By Löwdin's projections, V's d orbitals hold 3.65 electrons, and dxy + dx²−y² − (dxz + dyz)/2 − dz² is −0.04, with z along the axis of Vzz. These counts move charge from anions to cations, so they compare only between sites with like neighbours, and to about 0.03 electron. A positive imbalance makes Vzz more positive, but uneven p orbitals, which aren't counted, often outweigh it.", "At Mn1, Mn2, Mn3, S1 and S2, a coarser mesh of k-points may change the gradient by up to a quarter, or by 0.04 × 10²¹ V/m² where it is small.", "At Mn1 the asymmetry comes out as 0.00, and 55Mn's coupling and highest NQR line as 0.222 and 0.067 MHz. Only Vzz is given as a value, and it shows only that the gradient is near zero, since in a metal so small a one may be mostly the k-mesh's noise.", "At V the asymmetry comes out as 0.00, with Vzz along c, and 51V's coupling and highest NQR line as 0.029 and 0.006 MHz. Only Vzz is given as a value, and it shows only that the gradient is near zero, since in a metal so small a one may be mostly the k-mesh's noise.", "The remaining notes are on the crystal's structure and ground state.", "The Mn and V ions lie on a symmetry axis and, by a rough count from the net moment, may have their d level partly filled, and no run started from a Jahn–Teller distortion that alternates from ion to ion. So r²SCAN could have missed a gap that needs such a distortion, or an order of the orbitals or charges."]}, "run_times": {"this_property": ["r²SCAN single point with electric field gradients, 2 runs (10 atoms, spin-polarised): 96 s (11×11×11 k-mesh) and 2.6 min (2,646 k-points) on 16 vCPUs (AMD EPYC).", "r²SCAN single point (10 atoms, 8×8×8 k-mesh, spin-polarised): 35 s on 16 vCPUs (AMD EPYC).", "Together these used 76 vCPU-minutes."]}}